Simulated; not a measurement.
{"formula": "TaFe4Al", "space_group": "F-43m", "property": "relaxed structure and formation energy", "method": {"name": "r²SCAN", "program": "dft", "known_error": "On magnetic metals in our tests, it missed measured formation enthalpies by 0.08 eV per atom and volumes by 2% on average. Its competing phases and elements may have used any of our builds. Put on one zero, their energies agreed within 0.13 meV per atom in nine of ten, but about one magnetic run in fifty ended in another state."}, "notes": ["A learned potential took the relaxation's first steps, and DFT finished it. No distortion of lower symmetry was looked for, except any that an order of spins or orbitals brings, so the crystal may be unstable against one.", "The values with spin–orbit coupling rest on a further run, with no atom moved and the spins started along c. All the others leave it out.", "The hull is built from a list of measured and predicted phases of these elements, in the same method. Most of those were relaxed by a learned potential and then loosely by DFT, which in a few left the potential's cell as it was.", "In our tests the cohesive energies of 22 transition metals missed by 0.4 eV per atom on average, and a compound carries its elements' errors in proportion.", "The states at the Fermi level are averaged over about 0.1 eV.", "The formation energy is relative to bcc Ta, ferromagnetic bcc Fe and fcc Al.", "r²SCAN puts the magnetic metals Cr, Fe and Co too low in energy beside many of their compounds, so one that has been made can seem unstable, most of all where that element is among its competing phases. In our tests, the formation energies of CoSb, Co₂P, Zr₂Co, HfCo₂, FeGe, FeSi and Cr₃Si lay about 0.1 to 0.2 eV per atom above measured ones, but those of Pt's alloys with Cr or Fe (CrPt₃, FePt, FePt₃ and Fe₃Pt) lay about as far below.", "The magnetic orders were compared without spin–orbit coupling, which is strong on Ta, and can change which is lowest.", "r²SCAN can give a metal moments that are too large, or that the real one lacks, and can choose the wrong order."], "structure": {"cell": {"a": 6.76}, "sites": [["Ta", "4a", 0, 0, 0], ["Fe", "16e", 0.6246, 0.6246, 0.6246], ["Al", "4c", 0.25, 0.25, 0.25]], "relaxed_in": "r²SCAN", "before_relaxation": {"source": "a calculated one from the Alexandria database", "space_group": "F-43m", "cell": {"a": 6.745}, "sites": [["Ta", "4a", 0, 0, 0], ["Fe", "16e", 0.6248, 0.6248, 0.6248], ["Al", "4c", 0.25, 0.25, 0.25]]}}, "values": {"formation_energy_eV_per_atom": -0.146, "energy_above_hull_meV_per_atom": 47, "cohesive_energy_eV_per_atom": 5.18, "band_gap_eV": 0.0, "states_at_fermi_level_per_eV_per_atom": 0.52, "unenhanced_sommerfeld_coefficient_mJ_per_K2_per_mol_of_atoms": 1.22, "density_g_per_cm3": 9.27, "volume_Å3_per_atom": 12.87, "magnetic_order": "ferrimagnetic", "kind_of_order_is_decided_in_this_method": true, "net_moment_μB_per_formula_unit": 7.66, "formation_energy_with_spin_orbit_eV_per_atom": -0.147, "band_gap_with_spin_orbit_eV": 0.0, "states_at_fermi_level_with_spin_orbit_per_eV_per_atom": 0.52, "dimensions_of_bonding": 3, "is_polar": false, "nearest_neighbours_Å": {"Fe–Fe": 2.38, "Fe–Al": 2.8, "Ta–Fe": 2.8}, "neighbours": {"Ta": "12 Fe at 2.80 Å and 4 Al at 2.93 Å", "Fe": "6 Fe (3 at 2.38 and 3 at 2.40 Å), 3 Al at 2.80 Å and 3 Ta at 2.80 Å [icosahedron]", "Al": "12 Fe at 2.80 Å and 4 Ta at 2.93 Å"}, "lowest_mixture_of_other_formulas": [{"formula": "Fe2TaAl", "space_group": "Fm-3m", "share_of_atoms": 0.667, "formation_energy_eV_per_atom": -0.289, "structure_is_from": "the Materials Project"}, {"formula": "Fe", "share_of_atoms": 0.333}], "energy_above_that_mixture_meV_per_atom": 47}, "notes_on_the_results": {"notes": ["Another structure of this formula, one from the Materials Project in space group P-3m1, lies 62 meV per atom above the crystal."]}, "run_times": {"relaxation_and_ground_state": ["The learned potential PET-OMat, first guess at the structure, which DFT may not use (6 atoms): 9 s on 4 vCPUs (Intel Xeon).", "r²SCAN single point, 3 runs (6 atoms, spin-polarised): from 11 s (5×5×5 k-mesh) to 17 s (8×8×8 k-mesh, light settings) on 4 vCPUs (AMD EPYC), summing to 44 s.", "r²SCAN relaxation (6 atoms, 8×8×8 k-mesh, spin-polarised, 7 steps): 19 s on 4 vCPUs (AMD EPYC).", "r²SCAN relaxation, 2 runs (12 atoms, 256 k-points, spin-polarised): 17 s (6 steps) and 20 s (7 steps) on 16 vCPUs (AMD EPYC).", "r²SCAN single point, 12 runs: from 6 s (6 atoms, 8×8×8 k-mesh, light settings) to 29 s (12 atoms, 256 k-points, spin-polarised, light settings) on 4 vCPUs (AMD EPYC), summing to 3.8 min.", "r²SCAN single point, 2 runs (12 atoms, spin-polarised): 10 s (256 k-points, light settings) and 13 s (784 k-points) on 16 vCPUs (AMD EPYC).", "r²SCAN single point with band energies (6 atoms, 11×11×11 k-mesh, bands at 108 k-points, spin-polarised): 26 s on 4 vCPUs (AMD EPYC).", "r²SCAN single point with density of states (6 atoms, 6×6×6 k-mesh, 12×12×12 k-mesh for the density of states, spin-polarised): 16 s on 4 vCPUs (AMD EPYC).", "r²SCAN+SOC single point with density of states (6 atoms, 6×6×6 k-mesh, 12×12×12 k-mesh for the density of states): 21 s on 16 vCPUs (AMD EPYC).", "Together these used 44 vCPU-minutes."]}}